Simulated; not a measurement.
{"formula": "C4H18CaCl2O8", "space_group": "C2/c", "property": "relaxed structure and formation energy", "method": {"name": "r²SCAN+rVV10", "program": "dft", "known_error": "On molecular and organic crystals with hydrogen in our tests, none with a Hubbard U, it put 14 formation energies 0.1 eV per atom below their measured enthalpies, and made volumes 5% too small, on average. Its competing phases and elements may have used one too. Put on one zero, their energies agreed within 0.13 meV per atom in nine of ten, but about one magnetic run in fifty ended in another state."}, "notes": ["The hull is built from a list of measured and predicted phases of these elements, in the same method. Most of those were relaxed by a learned potential and then loosely by DFT, which in a few left the potential's cell as it was.", "The formation energy leaves out zero-point energy, which matters with so much hydrogen.", "An organic compound can lie far above the hull and still keep, since its bonds change only over high barriers.", "The groups are judged by their atoms' distances, and leave out bonds to metals.", "A label such as H1 counts that element's sites, in the structure's order.", "The formation energy is relative to fcc Ca, H₂ molecules, graphite, O₂ molecules and Cl₂ molecules.", "Our list of phases has no other structure of this formula, so none was compared.", "The gap in r²SCAN+rVV10 is typically 20 to 30% too narrow, by our tests."], "structure": {"cell": {"a": 12.408, "b": 10.774, "c": 8.918, "beta": 93.53}, "sites": [["Ca", "4e", 0, 0.2337, 0.25], ["H", "8f", 0.0353, 0.4502, 0.6552], ["H", "8f", 0.0572, 0.2906, 0.9262], ["H", "8f", 0.09, 0.0979, 0.5428], ["H", "8f", 0.1095, 0.0207, 0.3982], ["H", "8f", 0.1613, 0.1473, 0.0395], ["H", "8f", 0.1809, 0.3483, 0.5408], ["H", "8f", 0.1885, 0.49, 0.9998], ["H", "8f", 0.2009, 0.3907, 0.2838], ["H", "8f", 0.2273, 0.1863, 0.1822], ["C", "8f", 0.0287, 0.4422, 0.533], ["C", "8f", 0.141, 0.4256, 0.4799], ["O", "8f", 0.0341, 0.3362, 0.0132], ["O", "8f", 0.0838, 0.0999, 0.4339], ["O", "8f", 0.1291, 0.3981, 0.3225], ["O", "8f", 0.1628, 0.1399, 0.1485], ["Cl", "8f", 0.1451, 0.1664, 0.79]], "relaxed_in": "r²SCAN+rVV10", "before_relaxation": {"source": "a measured one from the Crystallography Open Database", "space_group": "C2/c", "cell": {"a": 12.856, "b": 10.609, "c": 9.192, "beta": 92.93}, "sites": [["Ca", "4e", 0, 0.2303, 0.25], ["H", "8f", 0.0307, 0.4448, 0.6368], ["H", "8f", 0.058, 0.301, 0.945], ["H", "8f", 0.077, 0.086, 0.534], ["H", "8f", 0.084, 0.016, 0.387], ["H", "8f", 0.165, 0.135, 0.051], ["H", "8f", 0.1716, 0.3571, 0.5315], ["H", "8f", 0.1758, 0.4983, 0.9935], ["H", "8f", 0.1837, 0.384, 0.295], ["H", "8f", 0.224, 0.169, 0.191], ["C", "8f", 0.0274, 0.4411, 0.5301], ["C", "8f", 0.136, 0.4247, 0.4782], ["O", "8f", 0.0326, 0.3333, 0.0166], ["O", "8f", 0.0779, 0.0924, 0.4345], ["O", "8f", 0.1261, 0.3948, 0.3255], ["O", "8f", 0.1578, 0.1365, 0.1537], ["Cl", "8f", 0.1527, 0.1754, 0.7828]]}}, "values": {"formation_energy_eV_per_atom": -0.971, "energy_above_hull_meV_per_atom": 95, "cohesive_energy_eV_per_atom": 4.02, "band_gap_eV": 5.77, "gap_is_direct": false, "least_direct_gap_eV": 5.81, "density_g_per_cm3": 1.7, "volume_Å3_per_atom": 9.01, "magnetic_order": "none", "covalent_groups_of_non_metals_per_formula_unit": {"C4H10O4": 1, "H2O": 4}, "dimensions_of_bonding": 1, "is_polar": false, "nearest_neighbours_Å": {"H–O": 0.97, "H–C": 1.09, "H–Cl": 2.15, "Ca–O": 2.37}, "neighbours": {"Ca": "8 O at 2.37 to 2.48 Å", "H1, H6 and H7": "1 C at 1.09 to 1.10 Å", "H2, H5, H8 and H9": "1 O at 0.97 to 0.98 Å, facing 1 Cl at 2.15 to 2.25 Å (O–H···Cl 161 to 176°)", "H3 and H4": "1 O at 0.97 Å, facing 1 Cl at 2.29 to 2.38 Å (O–H···Cl 157 to 171°)", "C1": "1 H at 1.09 Å, 1 O at 1.43 Å and 2 C at 1.51 and 1.53 Å", "C2": "2 H at 1.09 and 1.10 Å (109° apart), 1 O at 1.43 Å and 1 C at 1.51 Å (O–C–C 107°)", "O1 and O3": "1 H at 0.98 Å, 1 C at 1.43 Å and 1 Ca at 2.44 to 2.45 Å", "O2 and O4": "2 H at 0.97 Å (103 to 108° apart) and 1 Ca at 2.37 to 2.48 Å", "Cl": "2 H at 2.15 Å (147° apart)"}, "lowest_mixture_of_other_formulas": [{"formula": "CaCl2·6H2O", "space_group": "P321", "share_of_atoms": 0.636, "formation_energy_eV_per_atom": -1.34, "structure_is_from": "the Materials Project"}, {"formula": "H2O", "space_group": "R-3", "share_of_atoms": 0.182, "formation_energy_eV_per_atom": -1.067, "structure_is_from": "the Materials Project"}, {"formula": "C", "share_of_atoms": 0.106}, {"formula": "CH4", "space_group": "I-43m", "share_of_atoms": 0.076, "formation_energy_eV_per_atom": -0.258, "structure_is_from": "the Materials Project"}], "energy_above_that_mixture_meV_per_atom": 95}, "measured": ["Measured at an unlisted temperature: a = 12.856 Å, b = 10.609 Å, c = 9.192 Å and β = 92.93° (Inorganic Chemistry, 2003; COD 4314209). The relaxed volume is 5.0% smaller. In the measured cell, the relaxed fractional coordinates put every atom but H within 0.16 Å of its measured place, and every H within 0.35 Å. A measured place of H is often rough, above all where it was found with X-rays, which hardly see H and put it too near the atom that it is bonded to.", "Measured: volume 9.49 Å³/atom (293 K, diffraction)."], "notes_on_the_results": {"notes": ["DFT reaches this structure both by itself and after a learned potential has taken the relaxation's first steps. No distortion of lower symmetry was looked for, except any that an order of spins or orbitals brings, so the crystal may be unstable against one.", "The strongest bonds, judged by their lengths, form chains and single Cl atoms, and the shortest contact between those is H–Cl at 2.15 Å. Between atoms other than H it is O–Cl at 3.09 Å.", "No moments survive from a start with parallel spins.", "The band gap is indirect, from the zone-boundary point k = (0.5, 0.5, 0) to Γ. The least direct gap lies at Γ. Here k is in the reciprocal axes of the conventional cell."]}, "run_times": {"relaxation_and_ground_state": ["The learned potential PET-MAD, first guess at the structure, which DFT may not use (66 atoms): 32 s on 4 vCPUs (AMD EPYC).", "r²SCAN+rVV10 single point, 2 runs (66 atoms, 18 k-points, spin-polarised): 13 to 16 s each on 16 vCPUs (AMD EPYC).", "r²SCAN+rVV10 relaxation, 4 runs (66 atoms): from 15 s (12 k-points, 6 steps) to 24 s (18 k-points, 10 steps) on 16 vCPUs (AMD EPYC), summing to 80 s.", "r²SCAN+rVV10 single point with band energies, 2 runs (66 atoms, 18 k-points): 15 s (bands at 27 k-points) and 22 s (bands at 48 k-points) on 16 vCPUs (AMD EPYC).", "Together these used 41 vCPU-minutes."]}}